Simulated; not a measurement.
{"formula": "Y5Ga3", "space_group": "P4/ncc", "property": "surface energy and work function", "of": {"face": "(0 0 1)", "termination": "Ga, with 4 Y at 1.53 Å beneath it as cut"}, "method": {"name": "r²SCAN on a slab", "program": "dft", "known_error": "In our r²SCAN tests on four faces of Fe and Ni, work functions were 0.25 to 1.0 eV too low, and Fe's mean surface energy matched measurement; other magnets' are untested."}, "notes": ["The slab was started in the crystal's magnetic order, and no other was tried at the face.", "The surface stress is rough: in our test on one face of a metal, it went from 0.8 to 1.9 N/m with the mesh and the thickness.", "The cut isn't flat, but goes round some atoms.", "The cut breaks 20.5 Y–Y (3.42 to 3.93 Å) and 17.1 Y–Ga (3.24 to 3.29 Å) bonds per nm², for the two new faces together.", "The slab is bare and stoichiometric. A learned potential (PET-OMat) chose its cut and starting positions, from which r²SCAN relaxed it. A reconstruction may have been missed, and no other thickness was tried."], "caution": "The crystal's structure or ground state is in some doubt; see the notes after the results.", "values": {"surface_energy_J_per_m2": 1.12, "work_function_eV": 3.84, "tensile_surface_stress_averaged_over_directions_N_per_m": -0.1, "outer_atoms_move_out_from_slab_middle_A": {"Ga": -0.61}}, "structure": {"origin_choice": 2, "cell": {"a": 7.644, "c": 14.175}, "sites": [["Y", "4c", 0.25, 0.25, 0.2363], ["Y", "16g", 0.0878, 0.5726, 0.3961], ["Ga", "4c", 0.25, 0.25, 0.0044], ["Ga", "8f", 0.1282, 0.8718, 0.25]], "relaxed_in": "r²SCAN", "starting_structure": "a measured one from the Crystallography Open Database", "slab": {"atoms": 32, "thickness_A": 14.2, "surface_cell": {"a": 7.64, "b": 7.64, "gamma": 90.0}}}, "ground_state": {"method": "r²SCAN", "program": "dft", "energy_above_hull_meV_per_atom": 10, "magnetic_order": "ferromagnetic", "kind_of_order_is_decided_in_this_method": false}, "notes_on_the_results": {"notes": ["Another cut of this face gives 1.12 J/m².", "The remaining notes are on the crystal's structure and ground state.", "The magnetic order is undecided, since the lowest states are too close to rank with confidence. DFT often gives a metal weak moments that the real one lacks, so this one's may not be real."]}, "run_times": {"this_property": ["The learned potential PET-OMat, first guess at the structure, which DFT may not use (32 atoms): 10 s on 4 vCPUs (AMD EPYC).", "The learned potential PET-OMat, screening and relaxations of candidate slabs, 3 runs (at most 96 atoms): from 51 s (1 face) to 4.5 min (11 faces) on 16 vCPUs (Intel Xeon), summing to 6.2 min.", "r²SCAN relaxation in a fixed cell, 5 runs (spin-polarised, cell with vacuum): from 56 s (32 atoms, 25 k-points, 6 steps) to 19 min (64 atoms, 15 k-points, 6 steps) on 16 vCPUs, summing to 34 min.", "r²SCAN single point, 8 runs (spin-polarised): from 3.0 min (32 atoms, 64 k-points, cell with vacuum) to 29 min (64 atoms, 32 k-points, cell with vacuum) on 16 vCPUs, summing to 97 min.", "Together these used 37 vCPU-hours.", "These runs were for 5 cuts of its faces together."]}}